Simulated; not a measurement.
{"property": "binding energies and charge levels of a defect pair", "host": "4H-SiC", "formula": "SiC", "space_group": "P6_3mc", "defect": "B on a site of C next to Cl on a site of C", "symbol": "B_C–Cl_C", "method": "The defects' values and the gaps are calculated by DFT, and not measured. The main ones are the hybrid HSE06's, with r²SCAN's beside them where those were obtained. The program is the DFT code, a plane-wave PAW code, at 420 eV, with one mean-value k-point in each supercell. In every functional the cell is held at r²SCAN's lattice, and the host's sites and the distances between them are r²SCAN's. At each charge r²SCAN relaxed many starts in the small cell (sites, bonds made or broken, spins and random moves), and the best of those in the main cell. HSE06 then relaxed the best few at the charges that might be stable, with further starts where a carrier might settle on one atom. In the main cell the lowest states' energies add r²SCAN's change from that k-point to a 2×2×2 mesh. Charged cells have Kumagai and Oba's correction (Phys. Rev. B 89, 195205), by our own code, with the static permittivity. Band edges are the perfect crystal's in the same functional, a hybrid's from a coarse mesh plus r²SCAN's change to a fine one, and they aren't shifted to the measured gap. As a check of the size, r²SCAN's lowest structures were relaxed again in the large cell. There is no spin–orbit coupling, dispersion term or vibrational energy. Each run's spin is collinear and fixed. Open shells with no net spin were tried only on dangling bonds in a covalent crystal, or where some moments had turned over by themselves. Holes on separate anions were mostly tried only with parallel spins, so their net spin is undecided.", "known_error": "Against 60 measured levels of pairs, most of them in Si and none a deep one in an oxide, this method's HSE06 missed by 0.09 eV on average and by at most 0.42, so close levels or spins may be in the wrong order, and 14 of the 60 came out metastable or at or beyond a band's edge. Against 18 measured binding energies HSE06 missed by 0.21 eV on average and by at most 0.74, nearly always binding too strongly. Other functionals' values weren't checked against measurements. Levels in wide-gap oxides and nitrides are probably less sure, since they move with the share of exact exchange. The large cell moved about 95% of r²SCAN's levels and bindings by 0.09 eV or less, though it tends to move a layered host's further. Searching 61 defects again, with three times the random moves, found a lower state in HSE06 for 5 of them, by 0.2 to 0.5 eV, and at 7 of 183 stable charges.", "definitions": "The two parts are nearest neighbours of their kinds of site, and an interstitial lies beside its partner or on an atom beside it. A binding energy is the separate parts' energy less the pair's, so it's positive where they attract. At a fixed charge the parts share it in the cheapest way that their counted states allow, which may leave a hole (h⁺) or an electron (e⁻) to the crystal. At a given Fermi level each has its own stable charge, and electrons come and go at that level. A neutral defect is the lowest of its neutral state and its charged ones with their carriers given to the crystal, at the band's edge or self-trapped. Each charge has the lowest sites, shape and spin that were found for it, so a level may join states on unlike sites. Levels are thermodynamic. Stable charges, structures and unlabelled values are HSE06's. A level at or just beyond an edge is of a localised state, and may lie inside the real gap, above all where HSE06's is too narrow. Another functional's values are for the same charges, from its own valence band, and may lie outside its own gap. They're left out where no such state was obtained in it, or its lowest isn't counted. A state isn't counted if a carrier has over 30% of its weight spread on the far half of the atoms, so shallow, hydrogen-like levels are missing, and such a donor or acceptor shows as charged across the gap. Nor is one in which the host breaks down at an extreme charge, by joining its anions with more holes than the parts bring or by further atoms leaving their sites, though most that have a milder charge's shape do count, as do most pairs with v_O at +2. Such states weren't searched in full. A state's energy is its cell's less the perfect cell's, with its electrons exchanged at the valence band's top and no reservoir for its atoms. Its nearest atoms are in Å from its middle. An atom's moment is the spin in its share of the cell, which can be a neighbour's dangling bond's. A small v is a vacancy.", "notes_with_values_in_HSE06_unless_they_name_another_method": ["Some of these results are doubtful; see the notes after them."], "band_gap_eV": {"HSE06": 3.14, "r2SCAN": 2.6}, "binding_energies": {"at_fixed_charge": [{"reaction": "B_C(-1) + Cl_C(+3) → B_C–Cl_C(+2)", "binding_eV": {"HSE06": 1.46, "r2SCAN": 1.47, "r2SCAN_in_the_large_cell": 1.43}}, {"reaction": "B_C(-1) + Cl_C(+2) → B_C–Cl_C(+1)", "binding_eV": {"HSE06": 1.1, "r2SCAN": 1.09, "r2SCAN_in_the_large_cell": 1.09}}, {"reaction": "B_C(-1) + Cl_C(+1) → B_C–Cl_C(0)", "binding_eV": {"HSE06": 0.81, "r2SCAN": 0.8, "r2SCAN_in_the_large_cell": 0.81}}, {"reaction": "B_C(-1) + Cl_C(0) → B_C–Cl_C(-1)", "binding_eV": {"HSE06": 0.42, "r2SCAN": 0.42, "r2SCAN_in_the_large_cell": 0.44}}, {"reaction": "B_C(-1) + Cl_C(-1) → B_C–Cl_C(-2)", "binding_eV": {"HSE06": 0.13, "r2SCAN": 0.13, "r2SCAN_in_the_large_cell": 0.19}}], "by_fermi_level_in_HSE06": [{"fermi_level": "the valence band's top", "reaction": "B_C(+1) + Cl_C(+3) + 2 e⁻ → B_C–Cl_C(+2)", "binding_eV": {"HSE06": 0.77}}, {"fermi_level": "mid-gap", "reaction": "B_C(-1) + Cl_C(+3) → B_C–Cl_C(+2)", "binding_eV": {"HSE06": 1.46}}, {"fermi_level": "the conduction band's bottom", "reaction": "B_C(-1) + Cl_C(-1) → B_C–Cl_C(-2)", "binding_eV": {"HSE06": 0.13}}], "between_neutral_defects_in_HSE06": {"binding_eV": {"HSE06": 2.73}, "with_their_carriers_in_the_crystal": []}, "further_apart_in_r2SCAN": {"charge": 2, "about": "Some pairings beyond nearest neighbours, on the nearest pair's kinds of site, each relaxed once at its spin, with no search. A negative energy means that it's bound more strongly.", "pairings": [{"sites_apart_Å": 4.35, "energy_above_the_nearest_pair_eV": {"r2SCAN": 0.45}}, {"sites_apart_Å": 4.35, "energy_above_the_nearest_pair_eV": {"r2SCAN": 0.47}}, {"sites_apart_Å": 4.36, "energy_above_the_nearest_pair_eV": {"r2SCAN": 0.43}}, {"sites_apart_Å": 4.36, "energy_above_the_nearest_pair_eV": {"r2SCAN": 0.44}}]}}, "stable_charges_in_HSE06": [2, 1, 0, -1, -2], "charge_transition_levels": [{"transition": "(+2/+1)", "above_valence_band_eV": {"HSE06": 2.18, "r2SCAN": 1.7, "r2SCAN_in_the_large_cell": 1.66}, "below_conduction_band_in_HSE06_eV": 0.96}, {"transition": "(+1/0)", "above_valence_band_eV": {"HSE06": 2.49, "r2SCAN": 2.06, "r2SCAN_in_the_large_cell": 2.05}, "below_conduction_band_in_HSE06_eV": 0.65}, {"transition": "(0/-1)", "above_valence_band_eV": {"HSE06": 2.9, "r2SCAN": 2.41, "r2SCAN_in_the_large_cell": 2.39}, "below_conduction_band_in_HSE06_eV": 0.24}, {"transition": "(-1/-2)", "above_valence_band_eV": {"HSE06": 3.1, "r2SCAN": 2.69, "r2SCAN_in_the_large_cell": 2.65}, "below_conduction_band_in_HSE06_eV": 0.04}], "parts_alone": {"B_C": {"stable_charges_in_HSE06": [1, 0, -1], "charge_transition_levels": [{"transition": "(+1/0)", "above_valence_band_eV": {"HSE06": 0.09, "r2SCAN": -0.1, "r2SCAN_in_the_large_cell": -0.04}, "below_conduction_band_in_HSE06_eV": 3.05}, {"transition": "(0/-1)", "above_valence_band_eV": {"HSE06": 0.6, "r2SCAN": 0.34, "r2SCAN_in_the_large_cell": 0.31}, "below_conduction_band_in_HSE06_eV": 2.54}]}, "Cl_C": {"stable_charges_in_HSE06": [3, 2, 1, 0, -1], "charge_transition_levels": [{"transition": "(+3/+2)", "above_valence_band_eV": {"HSE06": 1.83, "r2SCAN": 1.32, "r2SCAN_in_the_large_cell": 1.33}, "below_conduction_band_in_HSE06_eV": 1.31}, {"transition": "(+2/+1)", "above_valence_band_eV": {"HSE06": 2.19, "r2SCAN": 1.77, "r2SCAN_in_the_large_cell": 1.77}, "below_conduction_band_in_HSE06_eV": 0.95}, {"transition": "(+1/0)", "above_valence_band_eV": {"HSE06": 2.52, "r2SCAN": 2.04, "r2SCAN_in_the_large_cell": 2.02}, "below_conduction_band_in_HSE06_eV": 0.62}, {"transition": "(0/-1)", "above_valence_band_eV": {"HSE06": 2.81, "r2SCAN": 2.4, "r2SCAN_in_the_large_cell": 2.4}, "below_conduction_band_in_HSE06_eV": 0.33}]}}, "states": [{"method": "HSE06, with r²SCAN's change to the finer mesh in its energy", "charge": 4, "stable_for_fermi_levels_eV": null, "net_spin_μB": 2, "structure": "One B lies on a 4-fold site of C, with 4 Si at 1.90 to 2.05 Å. One Cl lies on a 4-fold site of C, with 4 Si at 2.28 to 2.30 Å. Those two atoms are 3.08 Å apart. Its largest moments, in μB, are 0.57 on B.", "energy_eV": {"HSE06": -730.532}, "of_which_Kumagai_Oba_correction_eV": 2.689}, {"method": "HSE06, with r²SCAN's change to the finer mesh in its energy", "charge": 3, "stable_for_fermi_levels_eV": null, "net_spin_μB": 1, "structure": "One Cl lies on a 4-fold site of C, with 4 Si at 2.27 to 2.32 Å. One B lies on a 4-fold site of C, with 4 Si at 1.87 to 1.99 Å. Those two atoms are 3.14 Å apart. Its largest moments, in μB, are 0.30 on B.", "energy_eV": {"HSE06": -731.459}, "of_which_Kumagai_Oba_correction_eV": 1.655}, {"method": "HSE06, with r²SCAN's change to the finer mesh in its energy", "charge": 2, "stable_for_fermi_levels_eV": [0.0, 2.18], "net_spin_μB": 0, "structure": "One Cl lies on a 4-fold site of C, with 4 Si at 2.26 to 2.33 Å. One B lies on a 4-fold site of C, with 4 Si at 1.85 to 1.94 Å. Those two atoms are 3.14 Å apart.", "energy_eV": {"HSE06": -732.053}, "of_which_Kumagai_Oba_correction_eV": 0.766, "nearest_atoms": ["Cl 0.77 0.44 -1.29", "B -0.77 -0.44 1.29", "Si -1.13 -0.65 -0.51", "Si -0.81 1.37 1.91", "Si 0.78 -1.38 1.91", "Si -2.37 -1.37 1.92", "Si 0.76 0.44 -3.55", "Si 0.76 2.58 -0.49", "Si 2.61 -0.63 -0.49"], "next_state_found": {"method": "HSE06, with r²SCAN's change to the finer mesh in its energy", "higher_by_eV": {"HSE06": 0.07}, "net_spin_μB": 0, "structure": "One B lies on a 4-fold site of C, with 4 Si at 1.84 to 1.94 Å. One Cl lies on a 4-fold site of C, with 4 Si at 2.25 to 2.34 Å. Those two atoms are 3.14 Å apart."}}, {"method": "HSE06, with r²SCAN's change to the finer mesh in its energy", "charge": 1, "stable_for_fermi_levels_eV": [2.18, 2.49], "net_spin_μB": 1, "structure": "One Cl lies on a 4-fold site of C, with 4 Si at 2.24 to 2.49 Å. One B lies on a 4-fold site of C, with 4 Si at 1.85 to 1.94 Å. Those two atoms are 3.16 Å apart. Its largest moments, in μB, are 0.34 on Si.", "energy_eV": {"HSE06": -729.871}, "of_which_Kumagai_Oba_correction_eV": 0.248, "nearest_atoms": ["Cl -0.78 -0.45 -1.30", "B 0.78 0.45 1.30", "Si 1.10 0.64 -0.52", "Si -0.77 1.38 1.92", "Si 0.81 -1.36 1.92", "Si 2.37 1.37 1.92", "Si -2.58 0.61 -0.50", "Si -0.76 -2.54 -0.50", "Si -0.75 -0.43 -3.79"]}, {"method": "HSE06, with r²SCAN's change to the finer mesh in its energy", "charge": 0, "stable_for_fermi_levels_eV": [2.49, 2.9], "net_spin_μB": 0, "structure": "One Cl lies on a 4-fold site of C, with 4 Si at 2.22 to 2.60 Å. One B lies on a 4-fold site of C, with 4 Si at 1.85 to 1.94 Å. Those two atoms are 3.16 Å apart. Of the host's other atoms, these have drawn together: Si–Si from 3.08 to 2.47 Å, Si–Si from 3.08 to 2.49 Å and Si–Si from 3.08 to 2.48 Å.", "energy_eV": {"HSE06": -727.385}, "of_which_Kumagai_Oba_correction_eV": 0, "nearest_atoms": ["Cl 0.80 0.46 1.29", "B -0.80 -0.46 -1.29", "Si 0.79 0.46 -1.01", "Si -2.35 0.46 -0.66", "Si -0.77 -2.27 -0.66", "Si -0.78 -0.44 -3.22", "Si 2.60 -0.62 1.99", "Si -1.06 -0.62 1.96", "Si 0.77 2.92 2.13"], "next_state_found": {"method": "HSE06, with r²SCAN's change to the finer mesh in its energy", "higher_by_eV": {"HSE06": 0.04}, "net_spin_μB": 0, "structure": "One Cl lies on a 4-fold site of C, with 4 Si at 2.20 to 2.62 Å. One B lies on a 4-fold site of C, with 4 Si at 1.85 to 1.93 Å. Those two atoms are 3.14 Å apart. Of the host's other atoms, these have drawn together: Si–Si from 3.08 to 2.48 Å, Si–Si from 3.08 to 2.48 Å and Si–Si from 3.08 to 2.47 Å."}}, {"method": "HSE06, with r²SCAN's change to the finer mesh in its energy", "charge": -1, "stable_for_fermi_levels_eV": [2.9, 3.1], "net_spin_μB": 1, "structure": "One Cl lies on a 4-fold site of C, with 4 Si at 2.19 to 2.63 Å. One B lies on a 4-fold site of C, with 4 Si at 1.86 to 1.92 Å. Those two atoms are 3.16 Å apart. Of the host's other atoms, these have drawn together: Si–Si from 3.08 to 2.49 Å, Si–Si from 3.08 to 2.47 Å and Si–Si from 3.08 to 2.49 Å. Its largest moments, in μB, are 0.32 on Si.", "energy_eV": {"HSE06": -724.485}, "of_which_Kumagai_Oba_correction_eV": 0.041, "nearest_atoms": ["Cl 0.79 0.45 -1.29", "B -0.79 -0.45 1.29", "Si -1.06 -0.60 -0.54", "Si 0.78 -1.36 1.91", "Si -0.79 1.37 1.91", "Si -2.37 -1.36 1.91", "Si 2.55 -0.60 -0.51", "Si 0.75 0.44 -3.74", "Si 0.76 2.91 -0.37"], "next_state_found": {"method": "HSE06, with r²SCAN's change to the finer mesh in its energy", "higher_by_eV": {"HSE06": 0.08}, "net_spin_μB": 1, "structure": "One Cl lies on a 4-fold site of C, with 4 Si at 2.16 to 2.63 Å. One B lies on a 4-fold site of C, with 4 Si at 1.85 to 1.93 Å. Those two atoms are 3.14 Å apart. Of the host's other atoms, these have drawn together: Si–Si from 3.08 to 2.47 Å, Si–Si from 3.08 to 2.49 Å and Si–Si from 3.08 to 2.49 Å. Its largest moments, in μB, are 0.32 on Si."}}, {"method": "HSE06, with r²SCAN's change to the finer mesh in its energy", "charge": -2, "stable_for_fermi_levels_eV": [3.1, 3.14], "net_spin_μB": 0, "structure": "One Cl lies on a 4-fold site of C, with 4 Si at 2.17 to 2.62 Å. One B lies on a 4-fold site of C, with 4 Si at 1.86 to 1.92 Å. Those two atoms are 3.15 Å apart. Of the host's other atoms, these have drawn together: Si–Si from 3.08 to 2.49 Å, Si–Si from 3.08 to 2.48 Å, Si–Si from 3.08 to 2.49 Å, Si–Si from 3.08 to 2.49 Å and Si–Si from 3.08 to 2.47 Å, and 1 more pairs.", "energy_eV": {"HSE06": -721.383}, "of_which_Kumagai_Oba_correction_eV": 0.34, "nearest_atoms": ["Cl 0.79 0.45 -1.29", "B -0.79 -0.45 1.29", "Si -1.04 -0.60 -0.55", "Si 0.78 -1.36 1.90", "Si -0.79 1.37 1.90", "Si -2.37 -1.36 1.91", "Si 2.53 -0.59 -0.52", "Si 0.75 0.45 -3.89", "Si 0.76 2.90 -0.37"], "next_state_found": {"method": "HSE06, with r²SCAN's change to the finer mesh in its energy", "higher_by_eV": {"HSE06": 0.07}, "net_spin_μB": 0, "structure": "One Cl lies on a 4-fold site of C, with 4 Si at 2.17 to 2.65 Å. One B lies on a 4-fold site of C, with 4 Si at 1.86 to 1.93 Å. Those two atoms are 3.15 Å apart. Of the host's other atoms, these have drawn together: Si–Si from 3.08 to 2.49 Å, Si–Si from 3.08 to 2.47 Å, Si–Si from 3.08 to 2.47 Å, Si–Si from 3.08 to 2.47 Å and Si–Si from 3.08 to 2.50 Å, and 1 more pairs."}}, {"method": "HSE06, with r²SCAN's change to the finer mesh in its energy", "charge": -3, "stable_for_fermi_levels_eV": null, "net_spin_μB": 1, "structure": "One B lies on a 4-fold site of C, with 4 Si at 1.87 to 1.92 Å. One Cl lies on a 4-fold site of C, with 4 Si at 2.17 to 2.63 Å. Those two atoms are 3.15 Å apart. Of the host's other atoms, these have drawn together: Si–Si from 3.08 to 2.48 Å, Si–Si from 3.08 to 2.49 Å, Si–Si from 3.08 to 2.49 Å, Si–Si from 3.08 to 2.49 Å and Si–Si from 3.08 to 2.50 Å, and 1 more pairs. Its largest moments, in μB, are 0.29 on Si.", "energy_eV": {"HSE06": -717.651}, "of_which_Kumagai_Oba_correction_eV": 0.953}], "search": {"charges_tried": [-4, -3, -2, -1, 0, 1, 2, 3, 4], "r2SCAN_relaxations_in_the_small_cell": 497, "r2SCAN_relaxations_in_the_main_cell": 62, "HSE06_relaxations": 34}, "host_crystal": {"lattice": "relaxed in r²SCAN", "primitive_cell_Å": ["3.0775 0.0000 0.0000", "-1.5388 2.6652 0.0000", "0.0000 0.0000 10.0765"], "atoms_Å": ["Si 0.0000 0.0000 10.0762", "Si 0.0000 0.0000 5.0380", "Si 0.0000 1.7768 2.5194", "Si 1.5388 0.8884 7.5577", "C 0.0000 0.0000 1.8885", "C 0.0000 0.0000 6.9268", "C 0.0000 1.7768 4.4143", "C 1.5388 0.8884 9.4526"], "static_permittivity_in_r2SCAN_xx_yy_zz": [9.7, 9.7, 10.4], "supercells": {"small": {"atoms": 96, "nearest_image_Å": 10.7}, "main": {"atoms": 160, "nearest_image_Å": 12.3, "matrix": [[0, 4, 0], [2, -1, -1], [-5, -2, 0]], "k_point": [0.188, 0.145, 0.25]}, "large": {"atoms": 320, "nearest_image_Å": 15.9}}}, "notes_on_the_results": {"notes_with_values_in_HSE06_unless_they_name_another_method": ["Cl_C(+1) has another spin within 0.1 eV, so its spin is undecided."]}, "run_times": ["search of many r²SCAN relaxations, four at a time, in the small cell, 14 runs (96 atoms): 692 to 1,176 s each on 16 vCPUs (AMD EPYC, Intel Xeon).", "r²SCAN relaxation, in the main cell, 67 runs: 28 to 203 s each on 8 vCPUs (AMD EPYC, Intel Xeon).", "HSE06 band edges, in the primitive cell (8 atoms): 8 s on 32 vCPUs (AMD EPYC).", "r²SCAN band edges, in the primitive cell, 2 runs (8 atoms): 6 to 10 s each on 32 vCPUs (AMD EPYC).", "HSE06 relaxation, in the main cell, 35 runs: 5 to 13 s each on one H100.", "r²SCAN single point, in the main cell on 2×2×2 k-points, 52 runs: 29 to 120 s each on 16 vCPUs (AMD EPYC, Intel Xeon).", "r²SCAN single point, in the main cell, 21 runs: 17 to 50 s each on 8 vCPUs (AMD EPYC).", "r²SCAN relaxation, in the large cell: 31 s on 32 vCPUs (AMD EPYC).", "r²SCAN relaxation, in the large cell, 5 runs: 5 to 7 s each on one H100."]}